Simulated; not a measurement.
{"formula": "Ca8Rh2Ge", "space_group": "Cm", "property": "orbital make-up of the electronic states", "method": {"name": "r²SCAN, with Löwdin's projections of the states", "program": "our DFT code", "known_error": "In our tests on 61 crystals, our DFT code and VASP agreed within 0.05 eV on a centre and 1 point on a share nine times in ten, but another choice of orbitals often changes a share by 10 to 60% of itself, and typically moves a centre by 0.1 eV, or by 0.3 for an early metal's d and 0.7 for a metal's p."}, "notes": ["Our DFT code projects the states on free atoms' orbitals, made orthogonal by Löwdin's method, and our own script averages over energy, so counts and shares are approximate.", "A shell's centre is the mean energy of the middle 80% of its filled states, over all its element's atoms, and its marks are the means around their 10% and 90% points. Its count includes its share of the bonds, so a formally empty shell has one too.", "Energies are from the Fermi level, and states are counted down to −12 eV, or −17 for Ge 4s and Ge 4p. A shell may have gaps between its marks, so its centre is a mean and needn't be a level. Weight in a distant band can pull a mark far out, and the centre too.", "Densities of states are of both spins, and are converged to about 5%, except beside narrow peaks and in dips. Those at the Fermi level are averaged over about 0.1 eV, so beside a steep edge they take in its tail.", "The rest of the states lies in shells that aren't named, such as most elements' outer s, or in no orbital, as between the atoms. Most metals' empty p shells aren't projected on, so their neighbours' counts and shares take in part of that weight.", "The empty d shell of Ca is projected on for the shares, and not for the counts.", "The d shell of Ca is wide enough to take in part of the neighbours' states, so its weight at the Fermi level can be too high."], "values": {"filled_shells": {"Rh 4d": {"electrons_per_atom": 9.1, "centre_eV": -1.79, "lower_mark_eV": -2.1, "upper_mark_eV": -1.5}, "Ge 4s": {"electrons_per_atom": 1.8, "centre_eV": -7.89, "lower_mark_eV": -8.0, "upper_mark_eV": -5.2}, "Ge 4p": {"electrons_per_atom": 4.3, "centre_eV": -1.52, "lower_mark_eV": -2.6, "upper_mark_eV": -0.4}}, "states_at_the_fermi_level_per_eV_per_atom": 0.66, "mean_states_per_eV_per_atom_in_ranges_from_the_fermi_level": {"−1.5 to 0 eV": 0.56, "−0.3 to 0 eV": 0.63, "0 to 0.3 eV": 0.51, "0 to 1.5 eV": 0.72}, "shares_at_the_fermi_level_percent": {"Ca 3d": 52, "Ge 4p": 9, "Rh 4d": 5, "the rest": 34}, "states_at_the_fermi_level_per_eV_per_atom_of_its_element": {"Ca 3d": 0.47, "Rh 4d": 0.19, "Ge 4s": 0.019, "Ge 4p": 0.64}}, "structure": {"cell": {"a": 8.831, "b": 13.181, "c": 5.837, "beta": 106.17}, "sites": [["Ca", "2a", 0, 0, 0], ["Ca", "2a", 0.265, 0, 0.606], ["Ca", "4b", 0.127, 0.2716, 0.7981], ["Ca", "4b", 0.3329, 0.3647, 0.3728], ["Ca", "4b", 0.432, 0.1348, 0.198], ["Rh", "4b", 0.1371, 0.1855, 0.3049], ["Ge", "2a", 0.6282, 0, 0.9286]], "relaxed_in": "r²SCAN", "starting_structure": "a calculated one from the Alexandria database"}, "ground_state": {"method": "r²SCAN", "program": "our DFT code", "energy_above_hull_meV_per_atom": 107, "magnetic_order": "none"}, "notes_on_the_results": {"notes": ["Within 1.5 eV of the Fermi level the density of states, per eV and atom and averaged over about 0.1 eV, is highest (1.51) at the lower end of that range. Within 1.5 eV of the Fermi level it is lowest (0.31) at −1.00 eV."]}, "run_times": {"this_property": ["Our DFT code, r²SCAN single point with density of states, 2 runs (11 atoms, 175 k-points, 972-point k-mesh for the density of states): 77 to 95 s each on 16 vCPUs.", "Of these, the runs added for the analysis of the shells (methods run: r²SCAN) used 21 vCPU-minutes.", "Of these, the runs added for the analysis of the Fermi level (methods run: r²SCAN) used 25 vCPU-minutes.", "A calculation may also rest on runs that weren't added for it."]}}